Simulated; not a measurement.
{"formula": "VNi5Rh6", "space_group": "Immm", "property": "electric field gradients and quadrupole couplings", "method": {"name": "r²SCAN", "program": "our DFT code", "known_error": "In our tests on 74 crystals, none a known magnet or with a U, 83 quadrupole couplings lay typically 10% from the measured ones, but small ones can be far off, and in four salts with nearly degenerate d orbitals Fe's Mössbauer splittings were mostly 1.6 to 3 times too large."}, "notes": ["The gradients are for atoms at rest. Vzz is the tensor's principal value of largest size. A coupling is the size of eQVzz/h, for the isotope's tabulated quadrupole moment Q (Stone, IAEA, INDC(NDS)-0833, 2021). A site's number counts its element's sites in the structure's order.", "The gradients are those of the magnetic state, whose order, uneven filling of the orbitals or slight distortion can give a site a gradient or an asymmetry that the structure's symmetry forbids. Where it makes a site's atoms differ, the largest is given. An NQR line leaves out the hyperfine field of that order, which would split it.", "The remaining notes are on the crystal's structure and ground state.", "r²SCAN can give a metal moments that are too large, or that the real one lacks, and can choose the wrong order."], "caution": "Some of these results are doubtful; see the notes after them.", "values": {"sites": {"V": {"Vzz_1e21_V_per_m2": 0.56, "asymmetry": 0.05, "Vzz_axis": "along c", "isotope": "51V", "quadrupole_coupling_size_MHz": 0.71, "highest_NQR_line_MHz": 0.152}, "Ni1": {"Vzz_1e21_V_per_m2": -2.5, "asymmetry": 0.48, "isotope": "61Ni", "quadrupole_coupling_size_MHz": 9.81, "highest_NQR_line_MHz": 5.09}, "Ni2": {"Vzz_1e21_V_per_m2": -1.43, "asymmetry": 0.1, "isotope": "61Ni", "quadrupole_coupling_size_MHz": 5.6, "highest_NQR_line_MHz": 2.81}, "Ni3": {"Vzz_1e21_V_per_m2": 0.48, "asymmetry": 0.04, "isotope": "61Ni", "quadrupole_coupling_size_MHz": 1.88, "highest_NQR_line_MHz": 0.939}, "Rh1": {"Vzz_1e21_V_per_m2": -3.1, "asymmetry": 0.07}, "Rh2": {"Vzz_1e21_V_per_m2": 2.48, "asymmetry": 0.53}}}, "structure": {"cell": {"a": 3.75, "b": 7.159, "c": 11.192}, "sites": [["V", "2a", 0, 0, 0], ["Ni", "2d", 0.5, 0, 0.5], ["Ni", "4i", 0, 0, 0.3356], ["Ni", "4j", 0.5, 0, 0.1679], ["Rh", "4h", 0, 0.2542, 0.5], ["Rh", "8l", 0, 0.2478, 0.1672]], "relaxed_in": "r²SCAN", "starting_structure": "a calculated one from the Alexandria database"}, "ground_state": {"method": "r²SCAN", "program": "our DFT code", "energy_above_hull_meV_per_atom": 51, "magnetic_order": "ferrimagnetic"}, "notes_on_the_results": {"notes": ["By Löwdin's projections, V's d orbitals hold 3.80 electrons, and dxy + dx²−y² − (dxz + dyz)/2 − dz² is +0.01, with z along the axis of Vzz. These counts move charge from anions to cations, so they compare only between sites with like neighbours, and to about 0.03 electron. A positive imbalance makes Vzz more positive, but uneven p orbitals, which aren't counted, often outweigh it.", "The gradient at Ni1, Ni2 and Ni3 is less sure than the known error says. In our repeats of gradients over 0.3 × 10²¹ V/m² that passed our other checks, our DFT code's and VASP's sizes differed by over a quarter at 17 of 48 sites of Ni and 12 of 44 of Ir, against 4% of all others.", "At Ni1, Ni2, Ni3, Rh1 and Rh2, a coarser mesh of k-points may change the gradient by up to a quarter, or by 0.04 × 10²¹ V/m² where it is small."]}, "run_times": {"this_property": ["Our DFT code, r²SCAN single point with electric field gradients, 2 runs (12 atoms, spin-polarised): 89 s (675 k-points) and 2.2 min (1,152 k-points) on 16 vCPUs (Intel Xeon).", "Our DFT code, r²SCAN single point (12 atoms, 675 k-points, spin-polarised): 2.0 min on 16 vCPUs (Intel Xeon).", "Together these used 91 vCPU-minutes."]}}